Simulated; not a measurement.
{"formula": "LiSiON", "space_group": "Pca2_1", "property": "orbital make-up of the electronic states", "method": {"name": "r²SCAN, with Löwdin's projections of the states", "program": "our DFT code", "known_error": "In our tests on 61 crystals, our DFT code and VASP agreed within 0.05 eV on a centre and 1 point on a share nine times in ten, but another choice of orbitals often changes a share by 10 to 60% of itself, and typically moves a centre by 0.1 eV, or by 0.3 for an early metal's d and 0.7 for a metal's p."}, "notes": ["Our DFT code projects the states on free atoms' orbitals, made orthogonal by Löwdin's method, and our own script averages over energy, so counts and shares are approximate.", "A shell's centre is the mean energy of the middle 80% of its filled states, over all its element's atoms, and its marks are the means around their 10% and 90% points. Its count includes its share of the bonds, so a formally empty shell has one too.", "What a shell has below the lowest energy that is counted, as in the 2s bands of N, O and F, is left out, so its count can be short.", "Energies are from the valence-band top, and states are counted down to −12 eV. A shell may have gaps between its marks, so its centre is a mean and needn't be a level. Weight in a distant band can pull a mark far out, and the centre too.", "The shares of the highest filled and the lowest empty state are means over any states that are degenerate with them. Those within 0.3 eV can differ, since a flatter band nearby can outweigh that state.", "The remaining notes are on the crystal's structure and ground state.", "The gap in r²SCAN is typically 20 to 30% too narrow, by our tests."], "caution": "Some of these results are doubtful; see the notes after them.", "structure": {"cell": {"a": 5.186, "b": 6.348, "c": 4.747}, "sites": [["Li", "4a", 0.0979, 0.1132, 0], ["Si", "4a", 0.0809, 0.6207, 0.0132], ["O", "4a", 0.0397, 0.1555, 0.5942], ["N", "4a", 0.1088, 0.5855, 0.6493]], "relaxed_in": "r²SCAN", "starting_structure": "a calculated one from the Materials Project"}, "values": {"filled_shells": {"Si 3p": {"electrons_per_atom": 1.1, "centre_eV": -4.21, "lower_mark_eV": -6.7, "upper_mark_eV": -2.1}, "O 2p": {"electrons_per_atom": 5.3, "centre_eV": -2.12, "lower_mark_eV": -4.2, "upper_mark_eV": -0.6}, "N 2p": {"electrons_per_atom": 4.6, "centre_eV": -3.14, "lower_mark_eV": -7.0, "upper_mark_eV": -0.4}}, "shares_within_0.3_eV_of_the_valence_band_top_percent": {"N 2p": 63, "O 2p": 31, "Si 3p": 1, "the rest": 4}, "shares_within_0.3_eV_of_the_conduction_band_bottom_percent": {"O 2p": 2, "N 2p": 1, "Si 3p": 1, "the rest": 96}, "shares_of_the_highest_filled_state_percent": {"N 2p": 55, "O 2p": 41, "Si 3p": 1, "the rest": 3}, "shares_of_the_lowest_empty_state_percent": {"O 2p": 1, "the rest": 99}}, "ground_state": {"method": "r²SCAN", "program": "our DFT code", "energy_above_hull_meV_per_atom": 0, "magnetic_order": "none"}, "notes_on_the_results": {"notes": ["The rest of the states lies in shells that aren't named, such as most elements' outer s, or in no orbital, as between the atoms. At the conduction-band bottom it is so large that the named shells are a poor description. Most metals' empty p shells aren't projected on, so their neighbours' counts and shares take in part of that weight."]}, "run_times": {"this_property": ["Our DFT code, r²SCAN single point with density of states (16 atoms, 120 k-points, 1,188-point k-mesh for the density of states): 16 s on 16 vCPUs (AMD EPYC)."]}}